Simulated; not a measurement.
{"formula": "Zr2InC", "space_group": "P6_3/mmc", "property": "surface energy and work function", "of": {"face": "(1 0 -1 1)", "terminations": ["In, with Zr at 0.47 Å and C at 1.19 Å beneath it as cut", "Zr, with C at 1.19 Å beneath it as cut"]}, "method": {"name": "r²SCAN on a slab", "program": "dft", "known_error": "In our r²SCAN tests, work functions were 0.2 eV too low on average and up to 0.7 (37 faces of 16 crystals), and five elements' mean surface energies within 21% of measurement; compounds' are untested."}, "notes": ["The surface stress is rough: in our test on one face of a metal, it went from 0.8 to 1.9 N/m with the mesh and the thickness.", "The cut isn't flat, but goes round some atoms.", "The cut breaks 23.3 Zr–Zr (3.15 to 3.36 Å), 9.7 Zr–In (3.18 Å), 7.8 In–In (3.36 Å) and 7.8 Zr–C (2.30 Å) bonds per nm², for the two new faces together.", "The slab's two sides differ, so its energy and stress are their means, and any pair of numbers is in the order of the terminations.", "The slab is bare and stoichiometric. A learned potential (PET-OMat) chose its cut and starting positions, from which r²SCAN relaxed it, with its middle held. A reconstruction may have been missed, and no other thickness was tried."], "values": {"mean_surface_energy_J_per_m2": 1.89, "work_function_eV": [3.77, 3.19], "mean_tensile_surface_stress_averaged_over_directions_N_per_m": 1.7, "outer_atoms_move_out_from_slab_middle_A": [{"In": -0.16}, {"Zr": -0.26}]}, "structure": {"cell": {"a": 3.363, "c": 15.029}, "sites": [["Zr", "4f", "1/3", "2/3", 0.5824], ["In", "2c", "1/3", "2/3", 0.25], ["C", "2a", 0, 0, 0]], "relaxed_in": "r²SCAN", "starting_structure": "a calculated one from the Materials Project", "slab": {"atoms": 32, "thickness_A": 11.4, "surface_cell": {"a": 3.36, "b": 15.4, "gamma": 83.7}}}, "ground_state": {"method": "r²SCAN", "program": "dft", "energy_above_hull_meV_per_atom": 0, "magnetic_order": "none"}, "run_times": {"this_property": ["The learned potential PET-OMat, first guess at the structure, which DFT may not use (8 atoms): 8 s on 4 vCPUs (Intel Xeon).", "The learned potential PET-OMat, screening and relaxations of candidate slabs, 3 runs (at most 112 atoms): from 50 s (1 face) to 2.8 min (14 faces) on 16 vCPUs (Intel Xeon), summing to 4.5 min.", "r²SCAN relaxation in a fixed cell (8 atoms, 121 k-points, cell with vacuum, 4 steps): 15 s on 4 vCPUs (AMD EPYC).", "r²SCAN relaxation in a fixed cell, 2 runs (32 atoms, 33 k-points, cell with vacuum): 31 s (5 steps) and 2.3 min (6 steps) on 16 vCPUs (AMD EPYC).", "r²SCAN single point, 4 runs (8 atoms): from 18 s (1,445 k-points) to 1.8 min (1,564 k-points) on 4 vCPUs (AMD EPYC), summing to 3.8 min.", "r²SCAN single point, 2 runs (32 atoms, 68 k-points, cell with vacuum): 40 s to 2.1 min each on 16 vCPUs (AMD EPYC).", "Together these used 3.0 vCPU-hours.", "These runs were for 3 cuts of its faces together."]}}